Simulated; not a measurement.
{"formula": "AgF", "space_group": "Fm-3m", "property": "the optical frequencies, with the atoms that move in each", "method": {"name": "lattice dynamics at Γ, starting from the crystal as relaxed in r²SCAN+rVV10", "program": "our DFT code", "run_in": "r²SCAN+rVV10", "as_run": ["Our DFT code calculated the vibrations at Γ from displacements in r²SCAN+rVV10, for the relaxed crystal."], "in_general": "The harmonic frequencies at the zone centre of the primitive cell are calculated in the ground state's own method and magnetic order, for a metal or an insulator. They leave out the longitudinal shift, anharmonicity and the rest of the zone, so they can't show that a crystal is stable. Against 15 or more crystals' measurements, r²SCAN's and HSE06's highest frequency was typically 2 or 3% off, more if soft. Our DFT code gives the force constants, or VASP the forces on displaced atoms, from which our own scripts take them. The scripts impose the crystal's symmetry and the acoustic sum rule, and find the modes."}, "notes": ["Our DFT code calculated the vibrations at Γ from displacements in r²SCAN+rVV10, for the relaxed crystal."], "values": {"lowest_optical_vibration_at_Γ_in_cm⁻¹": 206, "highest_vibration_at_Γ_without_the_longitudinal_shift_in_cm⁻¹": 206}, "structure": {"cell": {"a": 4.885}, "sites": [["Ag", "4a", 0, 0, 0], ["F", "4b", 0.5, 0.5, 0.5]], "relaxed_in": "r²SCAN+rVV10", "starting_structure": "a measured one from the Crystallography Open Database"}, "notes_on_the_results": {"notes": ["Optical vibrations at Γ in cm⁻¹: 206 (×3). Its kinetic energy is 85% F and 15% Ag.", "Each element's frequency in cm⁻¹, if one of its atoms moved in every primitive cell, all in step, with the other atoms held, as a root mean square over sites and directions: Ag 80 and F 190. That leaves out the forces between an atom and its own copies, the nearest 3.5 Å away, so an atom that moved alone could be far faster. The root mean square of all the frequencies at Γ, with the three acoustic ones as zero, is 145 cm⁻¹."]}, "run_times": {"this_calculation": ["Our DFT code, r²SCAN+rVV10 finite-difference Γ-point phonons with their ground state (2 atoms, 19×19×19 k-mesh): 8 s on 16 vCPUs (Intel Xeon)."]}}